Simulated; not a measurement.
{"formula": "CsTlTcF6", "space_group": "P4_2nm", "property": "band gap", "method": {"name": "HSE06, without phonons or spin–orbit coupling", "program": "dft", "known_error": "In our one test on a magnet of a 4d or 5d metal HSE06's gap was about 2 eV wider than the measured one, and in 44 magnetic insulators of 3d metals it missed by 0.7 eV on average."}, "notes": ["The least direct gap is taken within one spin.", "HSE06's band edges were sought on its k-mesh, at points where the ground state's bands lie at or near their edges, and where its own levels pointed to a narrower gap. So a place that symmetry doesn't fix is usually taken from those bands, and is only rough.", "Excitations within a partly filled d shell can absorb light far below this gap.", "Spin–orbit coupling, which is left out, may change this gap.", "Coordinates of k are in the reciprocal axes of the conventional cell.", "The remaining notes are on the crystal's structure and ground state.", "r²SCAN can choose the wrong magnetic order, or give one to a crystal that really has none."], "caution": "The crystal's structure or ground state is in some doubt; see the notes after the results.", "values": {"band_gap_eV": 4.38, "gap_type": "between opposite spins", "valence_top_at": "near k = (0.2, 0.2, 0)", "conduction_bottom_at": "A", "least_direct_gap_eV": 5.31, "least_direct_gap_at": "near k = (0.48, 0.31, 0.5)", "band_gap_with_spin_orbit_eV": null}, "structure": {"cell": {"a": 5.761, "c": 12.02}, "sites": [["Cs", "2a", 0, 0, 0], ["Tl", "2a", 0, 0, 0.3252], ["Tc", "2a", 0, 0, 0.667], ["F", "4c", 0.1602, 0.1602, 0.5477], ["F", "4c", 0.1699, 0.1699, 0.7818], ["F", "4c", 0.2611, 0.2611, 0.1713]], "relaxed_in": "r²SCAN", "starting_structure": "a calculated one from the Alexandria database"}, "ground_state": {"method": "r²SCAN", "program": "dft", "energy_above_hull_meV_per_atom": 59, "band_gap_eV": 2.83, "band_gap_with_spin_orbit_eV": 2.73, "magnetic_order": "ferromagnetic", "kind_of_order_is_decided_in_this_method": false}, "notes_on_the_results": {"notes": ["The valence top is in the majority spin, and the conduction bottom in the other.", "HSE06 with spin–orbit coupling isn't set up here for magnets. The change that the coupling makes in r²SCAN would leave a gap of 4.28 eV, but what it does to this partly filled shell there needn't hold in HSE06.", "The remaining notes are on the crystal's structure and ground state.", "The magnetic order is undecided, since the lowest states are too close to rank with confidence.", "The gap depends on the order: in r²SCAN and on the same k-points, another state, with opposed spins and no net moment, has a gap that is 0.05 eV wider."]}, "run_times": {"this_property": ["HSE06 single point with band energies (18 atoms, 16 k-points, bands at 5 k-points, spin-polarised): 2.2 min on 16 vCPUs (Intel Xeon)."]}}